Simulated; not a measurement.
{"property": "core-level binding energies and their shifts (XPS)", "surface": "AlN(10-10), with one NH₂ on each top Al and one H on each top N", "species": "What this step leaves on the surface.", "step": "First ligand exchange, on AlN(10-10), with one NH₂ on each top Al and one H on each top N: SiH₃(NiPr₂) binds at N–H and loses NiPr₂ as HNiPr₂", "equation": "N–H* + SiH₃(NiPr₂) → N–SiH₃* + HNiPr₂", "notation": "A star marks what is bound to the surface. NiPr₂ is diisopropylamido.", "molecules": ["SiH₃(NiPr₂), (diisopropylamino)silane (DIPAS)", "HNiPr₂, diisopropylamine"], "structure_from": "r²SCAN+rVV10 in our DFT code relaxed it, after a search with a learned potential. In that functional the step's energy is -0.38 eV, where a negative one is downhill. That doesn't show that the step occurs, and the product may have lower forms.", "series": ["Core levels after a step on several surfaces: SiH₃(NiPr₂) binds at X–H and loses NiPr₂ as HNiPr₂, changing the surface"], "slab": "The slab was cut from the bulk crystal, with 4 bilayers and the same ending on its back. That and the lowest 2 bilayers are held. The best arrangements from annealing with the learned potential PET-MAD-S were at most 0.01 eV lower in DFT. Here its cell has 48 Al, 60 N, 38 H and Si in all, on 0.93 nm², which makes 1.08 of the added species per nm².", "definition": "A binding energy is the energy that takes one electron out of that atom's core shell, with the other electrons relaxed and the nuclei held, as in the main line of an X-ray photoelectron spectrum (XPS). It counts from the clean face's vacuum level, with the substrate's own lines held where they are on the clean face, as spectra are aligned in practice. A measured spectrum counts from the sample's Fermi level, and so lies several eV lower, so it's the distances between the lines here, the substrate's included, that compare with one. A shift is this line less the other, so that a positive one is a higher binding energy. Its initial-state part is the change in the depth of the shell's Kohn–Sham level without a hole, and its final-state part is the rest, which is negative where the hole is better screened. Satellites, multiplets and vibrations are left out.", "method": "Plane-wave PAW DFT in VASP 6.6.1, in r²SCAN, HSE06 and PBEsol, all on that one structure, with a cutoff of 450 eV, real-space projectors, Gaussian smearing of 0.05 eV, the Γ point, and the Coulomb kernel cut off across the vacuum. The PAW files are Al_GW, N_GW, H and Si_GW. Each energy is the difference of two self-consistent total energies, with and without the hole (ΔSCF). The hole is spherical and has no spin, and the rest of the core is frozen. The runs have no spin. The electron leaves the slab. Our own classical correction turns the thin slab, with a hole in every cell, into a thick solid with one hole. It treats the hole as a charge in a layered dielectric (after Komsa and Pasquarello, Phys. Rev. Lett. 110, 095505, 2013), whose permittivity is the slab's own answer to a field in r²SCAN. With a hole the bands' fillings are held, with few or no empty bands, so VASP's warnings of too few bands and of their order are expected. The energy is minimised until a step gains under 3 meV, or for at most 16 steps (twice, if those still gain over 30), in PBEsol from the ground state's orbitals, and then in each other functional from the last one's. That aims at the state which grows out of the ground state, though where the hole pulls an empty level down, electrons can drift into it. Charges are Bader's, from critic2, and count the hole's own. They're only a rough guide to a shift, since a hole makes its atom's basin swell, and the border between two atoms of one element moves easily. So a species' gain of Bader electrons overstates what the hole draws from the slab, most of all where its atom is bonded to the surface. A bond here is a distance within about 0.4 Å of the sum of two covalent radii. For H that is 0.3 Å, so a line's fragment may be named without an H that bridges to the surface.", "scale": "The calculation gives only differences, so each functional is made to match one measured line of each element, which no shift depends on: Si 2p3/2 at 107.1 eV in SiH4 gas (our estimate from the 107.3 eV that Ozaki et al., 2016 give for Si 2p, which we take for the doublet's centre); N 1s at 405.52 eV in NH3 gas (as given by Jana and Herbert, 2023); Al 2p3/2 at 72.7 eV from the Fermi level in aluminium (as given by Preobrajenski et al., 2021), with HSE06 made to match r²SCAN on AlCl3 gas instead. ", "known_errors": "Our lab check was on OH, water and small molecules on oxides, half of them on TiO₂. r²SCAN missed 14 measured shifts between two lines of one element in one sample by 0.30 eV on average, or 11% of their mean size (HSE06 by 0.31 eV and PBEsol by 0.29 eV), and by 1.1 at most, and had the right sign in 14 of the 14 of 0.2 eV or more. It missed 4 distances between lines of unlike elements by 0.34 eV on average, or 0.16% (HSE06 by 0.26 eV and PBEsol by 0.53 eV), and by 0.5 at most. That met our own marks. It had no case like this one, with such a species on this sort of substrate, so these values' errors may be larger. The scale of Al is set in a metallic crystal, and carries over to other materials less well. On such scales r²SCAN's binding energies of gases were off from measurements by -0.1 to +0.1 eV for Sn, -1.2 to -0.3 eV for Ti, -1.1 to -0.3 eV for Cr, +0.3 to +0.4 eV for Fe and +0.2 to +0.9 eV for Co (at most 0.3%), and no other element was tested. A distance between such a line and another element's has that error too, and shifts between like compounds should be surer. On the molecules by which we chose the PAW files, r²SCAN's shifts differed on average from those of all-electron PySCF, whose whole core relaxes, by 0.18 eV for Si (7%; 6 molecules; 0.11 eV in the final-state part alone), 0.04 eV for N (1%; 8 molecules; 0.02 eV in the final-state part alone) and 0.15 eV for Al (6%; 6 molecules; 0.09 eV in the final-state part alone). In tests on a few insulators and semiconductors, a line moved by 0.03 eV on average and 0.16 at most with the holes twice as far apart, at the same coverage (21 holes, in PBEsol); by 0.03 eV on average and 0.10 at most with a thicker slab (9 holes, in PBEsol); by 0.01 eV on average and 0.08 at most with a finer k-mesh (15 holes, in PBEsol); by 0.03 eV on average and 0.13 at most with a cutoff of 600 eV and exact projectors (9 holes, in r²SCAN). Between our thin slabs of one compound, the distance of the substrate's own lines from each other varies by up to about 0.4 eV (0.7 in SrTiO₃). No shift of a surface species from a free molecule was checked against measurements, and such a one also has the error of the face's vacuum level. The lines are for this coverage, and include the field of the species in the other cells. In three PBEsol tests outside metals, a quarter of the coverage moved a line by 0.14 to 0.37 eV, or 14 to 27% of the species' change to the vacuum level. A line also depends on its structure: bonds 0.02 Å shorter moved one molecule's Hf 4f by 0.22 eV.", "substrate": {"about": "Its own lines are of a hole on one atom near the clean slab's middle, which is only 6 Å under its outermost atoms, moved by their initial-state shifts to the mean of that element's atoms there.", "binding_energy_eV": {"Al 2p3/2": {"r²SCAN": 77.44, "HSE06": 77.36, "PBEsol": 77.21}, "N 1s": {"r²SCAN": 400.87, "HSE06": 400.94, "PBEsol": 400.94}}, "electronic_permittivity_in_the_slab's_middle_in_r²SCAN": 4.1, "change_of_the_vacuum_level_from_the_clean_face's_in_r²SCAN_eV": 0.38}, "lines": [{"line": "Si 2p3/2", "atom": "Si1", "which_is": "Si in SiH3, bonded to 3 H, and to N of the surface", "atoms_like_it_with_itself": 1, "bond_lengths_ang": {"H": [1.49, 1.49, 1.5], "surface N": [1.72]}, "height_over_the_clean_face's_outermost_heavy_atom_ang": 1.4, "binding_energy_eV": {"r²SCAN": 105.1, "HSE06": 105.13, "PBEsol": 104.99}, "shifts": [{"from": "free SiH3(NiPr2)'s Si bonded to 3 H and N", "eV": {"r²SCAN": -1.31, "HSE06": -1.32, "PBEsol": -1.39}, "initial-state_part_in_r²SCAN_eV": -0.33, "final-state_part_in_r²SCAN_eV": -0.98}], "in_r²SCAN": {"bader_charge_without_and_with_the_hole_e": [2.73, 2.12], "species'_gain_of_bader_electrons_with_the_hole": 0.38, "correction_for_the_hole's_images_already_included_eV": 4.15}}, {"line": "N 1s", "atom": "N2", "which_is": "surface N bonded to H and Al, and to Si of the species", "atoms_like_it_with_itself": 1, "bond_lengths_ang": {"H": [1.02], "Al": [1.84], "species Si": [1.72]}, "hydrogen_bonds": ["accepted from N, 2.33 Å from the H", "donated to N, 2.21 Å from the H"], "height_over_the_clean_face's_outermost_heavy_atom_ang": 0.0, "binding_energy_eV": {"r²SCAN": 401.46, "HSE06": 401.48, "PBEsol": 401.51}, "shifts": [{"from": "the substrate's own line", "eV": {"r²SCAN": 0.6, "HSE06": 0.54, "PBEsol": 0.57}, "initial-state_part_in_r²SCAN_eV": -0.07, "final-state_part_in_r²SCAN_eV": 0.67}], "in_r²SCAN": {"bader_charge_without_and_with_the_hole_e": [-1.99, -1.56], "correction_for_the_hole's_images_already_included_eV": 3.93}}], "agreement_of_the_functionals": {"shifts_whose_sign_they_agree_on": 2, "shifts_whose_sign_they_disagree_on": 0, "their_mean_span": "0.07 eV, or 7% of the shifts' mean size"}, "clean_face's_top_atoms'_binding_energies_in_r²SCAN_eV": ["N bonded to 2 H and Al, 0.0 Å deep: 401.86", "N bonded to H and 3 Al, 1.8 Å deep: 401.85", "N bonded to 4 Al, 2.7 Å deep: 400.91"], "structure": {"about": "In Å, with z along the outward normal. The atoms with lines are numbered, and the rest of the species and the slab's nearest atoms follow.", "cell_ang": [[10.556, 0.0, 0.0], [-4.685, 8.773, 0.0], [0.0, 0.0, 26.0]], "atoms": ["Si1 0.00 0.00 0.00", "N2 0.77 -0.63 -1.40", "H -0.33 -1.03 1.02", "H -1.27 0.67 -0.37", "H 0.86 1.01 0.69", "H 1.78 -0.68 -1.25", "Al 0.39 -0.27 -3.16", "H -0.74 1.75 -2.34", "H -0.99 -2.15 -1.16", "H 1.64 -2.68 -2.32", "H 2.92 0.95 -0.67", "H -3.35 2.26 -1.13", "H -2.53 -2.00 -0.66", "H -3.46 0.28 -2.33", "N 2.02 -0.05 -4.09", "N 3.51 0.68 -1.44", "N -0.52 1.39 -3.28", "N -1.56 3.64 -1.44", "N -1.95 -2.27 -1.45", "N -0.71 -1.51 -4.08", "N 1.82 -3.00 -3.27", "H -0.61 3.75 -1.13", "H -2.17 3.84 -0.66", "Al 3.13 1.18 -3.15", "N -4.31 2.15 -1.44", "N -3.25 -0.08 -3.27"]}, "run_times": ["the ground state of a slab in VASP, in PBEsol and then r²SCAN and then HSE06, with its answer to a field (147 atoms): 740 s on 16 vCPUs (Intel Xeon).", "a core hole of a slab in VASP, in PBEsol and then r²SCAN and then HSE06, 2 runs (147 atoms): 426 to 543 s each on 16 vCPUs (AMD EPYC)."]}